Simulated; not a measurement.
{"formula": "Y3InN", "space_group": "Pm-3m", "property": "surface energy and work function", "of": {"face": "(1 1 1)", "terminations": ["N, with Y3In at 1.39 Å beneath it as cut", "Y3In, with N at 1.39 Å beneath it as cut"]}, "method": {"name": "r²SCAN on a slab", "program": "dft", "known_error": "In our r²SCAN tests, work functions were 0.2 eV too low on average and up to 0.7 (37 faces of 16 crystals), and five elements' mean surface energies within 21% of measurement; compounds' are untested."}, "notes": ["The surface stress is rough: in our test on one face of a metal, it went from 0.8 to 1.9 N/m with the mesh and the thickness.", "The cut breaks 15.0 Y–In (3.40 Å), 15.0 Y–Y (3.40 Å) and 7.5 Y–N (2.40 Å) bonds per nm², for the two new faces together.", "The slab's two sides differ, so its energy and stress are their means, and any pair of numbers is in the order of the terminations.", "The slab is bare and stoichiometric. A learned potential (PET-OMat) chose its cut and starting positions, from which r²SCAN relaxed it, with its middle held. A reconstruction may have been missed, and no other thickness was tried."], "structure": {"cell": {"a": 4.81}, "sites": [["Y", "3c", 0, 0.5, 0.5], ["In", "1a", 0, 0, 0], ["N", "1b", 0.5, 0.5, 0.5]], "relaxed_in": "r²SCAN", "starting_structure": "a calculated one, made by putting other elements into a structure from the Materials Project or the Crystallography Open Database and relaxing it with the learned potential PET-OMat", "slab": {"atoms": 30, "thickness_A": 16.7, "surface_cell": {"a": 6.8, "b": 6.8, "gamma": 60.0}}}, "values": {"mean_surface_energy_J_per_m2": 1.49, "work_function_eV": [4.18, 3.63], "mean_tensile_surface_stress_averaged_over_directions_N_per_m": 0.2, "outer_atoms_move_out_from_slab_middle_A": [{"N": -0.47}, {"In": -0.07, "Y": 0.08}]}, "ground_state": {"method": "r²SCAN", "program": "dft", "energy_above_hull_meV_per_atom": 0, "magnetic_order": "none"}, "notes_on_the_results": {"notes": ["Another cut of this face gives 1.47 J/m²."]}, "run_times": {"this_property": ["The learned potential PET-OMat, first guess at the structure, which DFT may not use (5 atoms): 9 s on 4 vCPUs (Intel Xeon).", "The learned potential PET-OMat, screening and relaxations of candidate slabs, 3 runs (at most 112 atoms): from 25 s (1 face) to 1.9 min (7 faces) on 16 vCPUs, summing to 3.0 min.", "r²SCAN relaxation in a fixed cell (15 atoms, 64 k-points, cell with vacuum, 5 steps): 47 s on 4 vCPUs (Intel Xeon Platinum 8488C).", "r²SCAN relaxation in a fixed cell, 3 runs (cell with vacuum): from 39 s (25 atoms, 48 k-points, 4 steps) to 2.0 min (60 atoms, 24 k-points, 6 steps) on 16 vCPUs (AMD EPYC), summing to 3.4 min.", "r²SCAN single point, 4 runs: from 12 s (5 atoms, 2,016 k-points) to 63 s (15 atoms, 144 k-points, cell with vacuum) on 4 vCPUs, summing to 2.3 min.", "r²SCAN single point, 4 runs: from 20 s (10 atoms, 960 k-points) to 79 s (60 atoms, 40 k-points, cell with vacuum) on 16 vCPUs (AMD EPYC), summing to 2.9 min.", "Together these used 2.7 vCPU-hours.", "These runs were for 4 cuts of its faces together."]}}